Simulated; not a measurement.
{"formula": "Cs3PbHg2Cl9", "space_group": "P-3m1", "property": "effective masses", "method": {"name": "r²SCAN+rVV10 without spin–orbit coupling or phonons, as the bare bands' conductivity masses, averaged over each edge's carriers at 300 K", "program": "The DFT code and BoltzTraP2 26.3.1", "known_error": "In our tests against HSE06 with spin–orbit coupling, r²SCAN's mean masses were 8% off for the electrons of 12 semiconductors and 13% off for the holes of nine, which were mostly too light."}, "notes": ["A carrier's mass is the harmonic mean over directions.", "The distance to the next band is the least at one k-point, among the states within 0.1 eV of the edge.", "Spin–orbit coupling on its heavy atoms can change the masses markedly."], "caution": "The crystal's structure or ground state is in some doubt; see the notes after the results.", "values": {"electron_mass_mₑ": 0.25, "electron_masses_by_direction_mₑ": {"in the ab plane": 0.27, "along c": 0.21}, "electron_density_of_states_mass_mₑ": 0.25, "effective_density_of_conduction_states_at_300_K_per_cm3": 3.1e+18, "conduction_bottom_at": "A", "distance_to_the_next_conduction_band_eV": 3.04, "hole_mass_mₑ": 0.49, "hole_masses_by_direction_mₑ": {"in the ab plane": 0.49, "along c": 0.5}, "hole_density_of_states_mass_mₑ": 0.78, "effective_density_of_valence_states_at_300_K_per_cm3": 1.7e+19, "valence_top_at": "H", "distance_to_the_next_valence_band_eV": 1.49}, "structure": {"cell": {"a": 7.611, "c": 9.339}, "sites": [["Cs", "1a", 0, 0, 0], ["Cs", "2d", "1/3", "2/3", 0.3282], ["Pb", "1b", 0, 0, 0.5], ["Hg", "2d", "1/3", "2/3", 0.8422], ["Cl", "3e", 0.5, 0, 0], ["Cl", "6i", 0.1718, 0.8282, 0.6749]], "relaxed_in": "r²SCAN+rVV10", "starting_structure": "a calculated one from the Alexandria database"}, "ground_state": {"method": "r²SCAN+rVV10", "program": "dft", "energy_above_hull_meV_per_atom": 7, "magnetic_order": "none"}, "notes_on_the_results": {"notes": ["The remaining notes are on the crystal's structure and ground state.", "Spin–orbit coupling narrows the gap in r²SCAN+rVV10 little, if at all. In our tests on such compounds of Pb, Bi or Po, that gap was typically 20 to 30% narrower than HSE06's, which may itself be too wide."]}, "run_times": {"this_property": ["r²SCAN+rVV10 single point with band energies, 6 runs (15 atoms, 4×4×4 k-mesh): from 16 s (bands at 55 k-points) to 44 s (bands at 320 k-points) on 16 vCPUs (Intel Xeon), summing to 3.0 min.", "BoltzTraP2, band interpolation and Boltzmann transport (15 atoms, 2 bands, 361 irreducible k-points): 9 s on 4 vCPUs (AMD EPYC).", "Together these used 48 vCPU-minutes."]}}